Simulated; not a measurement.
{"formula": "Ba3TeS2", "space_group": "P-3m1", "property": "orbital make-up of the electronic states", "method": {"name": "r²SCAN+rVV10, with Löwdin's projections of the states", "program": "our DFT code", "known_error": "In our tests on 61 crystals, our DFT code and VASP agreed within 0.05 eV on a centre and 1 point on a share nine times in ten, but another choice of orbitals often changes a share by 10 to 60% of itself, and typically moves a centre by 0.1 eV, or by 0.3 for an early metal's d and 0.7 for a metal's p."}, "notes": ["Our DFT code projects the states on free atoms' orbitals, made orthogonal by Löwdin's method, and our own script averages over energy, so counts and shares are approximate.", "A shell's centre is the mean energy of the middle 80% of its filled states, over all its element's atoms, and its marks are the means around their 10% and 90% points. Its count includes its share of the bonds, so a formally empty shell has one too.", "Energies are from the valence-band top, and states are counted down to −17 eV. A shell may have gaps between its marks, so its centre is a mean and needn't be a level. Weight in a distant band can pull a mark far out, and the centre too.", "The shares of the highest filled and the lowest empty state are means over any states that are degenerate with them. Those within 0.3 eV can differ, since a flatter band nearby can outweigh that state.", "The rest of the states lies in shells that aren't named, such as most elements' outer s, or in no orbital, as between the atoms. Most metals' empty p shells aren't projected on, so their neighbours' counts and shares take in part of that weight.", "The empty d shell of Ba is projected on for the shares, and not for the counts.", "The d shell of Ba is wide enough to take in part of the neighbours' states, so its weight in the filled states can be too high.", "These states are calculated without spin–orbit coupling, which would split Ba 5p and Te 5p.", "The remaining notes are on the crystal's structure and ground state.", "The gap in r²SCAN+rVV10 is typically 20 to 30% too narrow, by our tests.", "With spin–orbit coupling a gap in r²SCAN+rVV10 is usually too narrow, so it needn't be nearer the real one than the gap without."], "structure": {"cell": {"a": 4.654, "c": 11.467}, "sites": [["Ba", "1a", 0, 0, 0], ["Ba", "2d", "1/3", "2/3", 0.3124], ["Te", "1b", 0, 0, 0.5], ["S", "2d", "1/3", "2/3", 0.8436]], "relaxed_in": "r²SCAN+rVV10", "starting_structure": "a calculated one from the Open Quantum Materials Database"}, "values": {"filled_shells": {"Ba 5p": {"electrons_per_atom": 6.0, "centre_eV": -12.37, "lower_mark_eV": -12.9, "upper_mark_eV": -11.6}, "Te 5s": {"electrons_per_atom": 1.8, "centre_eV": -9.13, "lower_mark_eV": -10.5, "upper_mark_eV": -9.1}, "Te 5p": {"electrons_per_atom": 5.4, "centre_eV": -0.84, "lower_mark_eV": -1.8, "upper_mark_eV": -0.3}, "S 3p": {"electrons_per_atom": 5.5, "centre_eV": -1.52, "lower_mark_eV": -2.1, "upper_mark_eV": -1.0}}, "shares_within_0.3_eV_of_the_valence_band_top_percent": {"Te 5p": 77, "Ba 5d": 14, "S 3p": 7, "the rest": 2}, "shares_within_0.3_eV_of_the_conduction_band_bottom_percent": {"Ba 5d": 95, "S 3p": 1, "Te 5p": 1, "the rest": 3}, "shares_of_the_highest_filled_state_percent": {"Te 5p": 76, "S 3p": 13, "Ba 5d": 8, "the rest": 2}, "shares_of_the_lowest_empty_state_percent": {"Ba 5d": 98, "the rest": 2}}, "ground_state": {"method": "r²SCAN+rVV10", "program": "our DFT code", "energy_above_hull_meV_per_atom": 27, "magnetic_order": "none"}, "notes_on_the_results": {"notes": ["The highest energy at which Ba 5p holds most of the states is −12.17 eV, and the next band begins 1.00 eV above that."]}, "run_times": {"this_property": ["Our DFT code, r²SCAN+rVV10 single point with density of states, 2 runs (6 atoms, 108 k-points, 980-point k-mesh for the density of states): 9 to 13 s each on 16 vCPUs (AMD EPYC).", "Of these, the runs added for the analysis of the shells (methods run: r²SCAN+rVV10) used 2.4 vCPU-minutes.", "Of these, the runs added for the analysis of the band edges (methods run: r²SCAN+rVV10) used 3.5 vCPU-minutes.", "A calculation may also rest on runs that weren't added for it."]}}